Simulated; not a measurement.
{"formula": "Rb3Na2InF9", "space_group": "P-3m1", "property": "magnetic ground state among collinear orders", "method": {"name": "r²SCAN", "program": "dft", "known_error": "On oxides and halides that come out as metals without a U in our tests, it told rightly whether a magnet has a net moment or is an antiferromagnet in 25 of 44, and gave moments to 32 of 38 that have no magnetic order. Its competing phases and elements may have used any of our builds. Put on one zero, their energies agreed within 0.13 meV per atom in nine of ten, but about one magnetic run in fifty ended in another state."}, "notes": ["The moments are spins alone, and a site's is that within a sphere whose radius is about 0.4 of its atom's shortest bond.", "A label such as F1 counts that element's sites, in the structure's order.", "r²SCAN can give a metal moments that are too large, or that the real one lacks, and can choose the wrong order."], "caution": "Some of these results are doubtful; see the notes after them.", "structure": {"cell": {"a": 6.065, "c": 7.731}, "sites": [["Rb", "1a", 0, 0, 0], ["Rb", "2d", "1/3", "2/3", 0.325], ["Na", "2d", "1/3", "2/3", 0.8164], ["In", "1b", 0, 0, 0.5], ["F", "3e", 0.5, 0, 0], ["F", "6i", 0.1602, 0.8398, 0.6559]], "relaxed_in": "r²SCAN", "starting_structure": "a calculated one from the Alexandria database"}, "values": {"magnetic_order": "ferromagnetic", "kind_of_order_is_decided_in_this_method": false, "net_moment_μB_per_formula_unit": 1.0, "magnetisation_T": 0.047, "site_moments_μB": {"F1": 0.33}, "spin_polarisation_at_fermi_level_percent": -100, "whole_band_gap_of_the_insulating_spin_eV": 6.79, "list_of_orders": [{"order": "parallel spins", "energy_meV_per_magnetic_atom": 0}, {"order": "spins opposed in none of the F1–F1 pairs at 3.03 Å and all at 7.73 Å", "energy_meV_per_magnetic_atom": 0.0}, {"order": "spins opposed in 1/3 of the F1–F1 pairs at 3.03 Å and all at 7.73 Å", "energy_meV_per_magnetic_atom": 20}, {"order": "spins opposed in 1/3 of the F1–F1 pairs at 3.03 Å and none at 7.73 Å", "energy_meV_per_magnetic_atom": 20}]}, "ground_state": {"method": "r²SCAN", "program": "dft", "energy_above_hull_meV_per_atom": 41}, "notes_on_the_results": {"notes": ["By their coarse meshes of k-points, the list's energies can be several meV off.", "The polarisation is averaged over about 0.1 eV, and is negative since it favours the minority spin.", "The magnetic order is undecided, since the lowest states are too close to rank with confidence. One of them has opposed spins and no net moment, and the values are for another.", "This is the lowest state found from seven collinear starts. The list's distances and energies, per magnetic atom, are from rougher runs with fewer k-points, on the structure relaxed from parallel spins. With the full k-points, and relaxed only where that promised a gain, the best other state lies within 0.1 meV per magnetic atom of it. The list leaves out further states, from +36 up. The atoms that count as magnetic here are 1/3 of the F.", "The ground state's Fermi level lies about 0.1 eV below a gap of about 6.4 eV, with 1 hole between them for every 15 atoms. It is a half-metal, with its gap in the majority spin. The crystal's carriers and moments are those of holes in its anions' p bands. A functional without exact exchange spreads such holes too far, and so can a hybrid on the same symmetric structure. A real crystal would probably trap them, on single anions or in bonds between two, and not be a magnetic metal."]}}